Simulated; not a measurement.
{"series": "A molecule breaks one of a surface atom's bonds (the etchant: H₂O; the proton's relay: none; the surface: amorphous Si₂N₂O with 1.7 NH₂, 3.4 OH and 3.4 NH per nm²; the site: 1; the atom's end groups: F; the atom's bonds to the solid: 3; the kind of bond: one to the solid)", "what_changes": "the bond", "about": "These values are gathered from the members' own records, and the series may have further members that aren't given here. A pair of members is compared in the methods that have both. The methods disagree on it if two put it in opposite orders, each by more than any stated margin, and it's otherwise too close to tell if one is within that margin. Signs are counted likewise. A percentage is null where the mean size is within the margin. Agreement between methods doesn't show that they're right.", "quantities": [{"quantity": "the barrier from the lowest earlier minimum on the surface to the saddle, in eV", "methods_and_checks": ["Plane-wave PAW DFT on slabs in VASP 6.6.1, with no zero-point terms. A learned potential proposed the structures, r²SCAN+rVV10 converged them, and any other method is a single point on those. Where 17 saddles from the same search were set against experiments, mostly for small molecules on silicon and metals, r²SCAN+rVV10's energy from the gas was off by 0.38 eV on average (70% of their mean size), and too low in 16. Against seven measured activation energies of eliminations from silanes, halodisilanes and germanes in the gas, r²SCAN+rVV10 with zero-point terms was off by 0.18 eV on average (8%), and missed our mark on the changes between like reactions (0.28 eV off, or about 100% of their mean size). On those molecules ωB97M-V (7%) and CCSD(T) (5%) met our marks. The highest step of one atom's removal didn't predict the measured activation energies of eight whole etches of Si and SiO₂, and missed our mark. Three of those, all by halogens or their atoms, had a stage for which no path to a stable product was found, and the other five were off by 0.8 eV on average (about 80%). These checks, and any counts of repeated searches, are from calculations in our DFT code, another code. The quickest 26 of 28 steps that were searched afresh in both codes had the same sort of outcome, though in one a search found only a part of the path. Their r²SCAN+rVV10 barriers and other energies differed by a mean 0.018 eV (under 2%), and by at most 0.05 eV but for two reaction energies (0.13 and 0.28 eV), whose searches probably found different products. The other 2 weren't compared. RPBE has no dispersion term, so can put a state that dispersion binds, as it does a large adsorbed molecule, far too high. The methods' agreement is therefore also counted without it."]}, {"quantity": "the largest rise on the whole way from the reactants to the products, any desorption included, in eV", "methods_and_checks": ["Plane-wave PAW DFT on slabs in VASP 6.6.1, with no zero-point terms. A learned potential proposed the structures, r²SCAN+rVV10 converged them, and any other method is a single point on those. Where 17 saddles from the same search were set against experiments, mostly for small molecules on silicon and metals, r²SCAN+rVV10's energy from the gas was off by 0.38 eV on average (70% of their mean size), and too low in 16. Against seven measured activation energies of eliminations from silanes, halodisilanes and germanes in the gas, r²SCAN+rVV10 with zero-point terms was off by 0.18 eV on average (8%), and missed our mark on the changes between like reactions (0.28 eV off, or about 100% of their mean size). On those molecules ωB97M-V (7%) and CCSD(T) (5%) met our marks. The highest step of one atom's removal didn't predict the measured activation energies of eight whole etches of Si and SiO₂, and missed our mark. Three of those, all by halogens or their atoms, had a stage for which no path to a stable product was found, and the other five were off by 0.8 eV on average (about 80%). These checks, and any counts of repeated searches, are from calculations in our DFT code, another code. The quickest 26 of 28 steps that were searched afresh in both codes had the same sort of outcome, though in one a search found only a part of the path. Their r²SCAN+rVV10 barriers and other energies differed by a mean 0.018 eV (under 2%), and by at most 0.05 eV but for two reaction energies (0.13 and 0.28 eV), whose searches probably found different products. The other 2 weren't compared. RPBE has no dispersion term, so can put a state that dispersion binds, as it does a large adsorbed molecule, far too high. The methods' agreement is therefore also counted without it."]}, {"quantity": "the saddle's energy from the gas, in eV", "methods_and_checks": ["Plane-wave PAW DFT on slabs in VASP 6.6.1, with no zero-point terms. A learned potential proposed the structures, r²SCAN+rVV10 converged them, and any other method is a single point on those. Where 17 saddles from the same search were set against experiments, mostly for small molecules on silicon and metals, r²SCAN+rVV10's energy from the gas was off by 0.38 eV on average (70% of their mean size), and too low in 16. Against seven measured activation energies of eliminations from silanes, halodisilanes and germanes in the gas, r²SCAN+rVV10 with zero-point terms was off by 0.18 eV on average (8%), and missed our mark on the changes between like reactions (0.28 eV off, or about 100% of their mean size). On those molecules ωB97M-V (7%) and CCSD(T) (5%) met our marks. The highest step of one atom's removal didn't predict the measured activation energies of eight whole etches of Si and SiO₂, and missed our mark. Three of those, all by halogens or their atoms, had a stage for which no path to a stable product was found, and the other five were off by 0.8 eV on average (about 80%). These checks, and any counts of repeated searches, are from calculations in our DFT code, another code. The quickest 26 of 28 steps that were searched afresh in both codes had the same sort of outcome, though in one a search found only a part of the path. Their r²SCAN+rVV10 barriers and other energies differed by a mean 0.018 eV (under 2%), and by at most 0.05 eV but for two reaction energies (0.13 and 0.28 eV), whose searches probably found different products. The other 2 weren't compared. RPBE has no dispersion term, so can put a state that dispersion binds, as it does a large adsorbed molecule, far too high. The methods' agreement is therefore also counted without it."], "agreement": {"margin": 0.03, "all methods but RPBE": {"on_each_pair's_order": {"agree": 0, "disagree": 0, "too_close_to_tell": 1}}, "all methods": {"on_each_pair's_order": {"agree": 0, "disagree": 0, "too_close_to_tell": 1}}, "HSE06-D3(BJ) against r²SCAN+rVV10": {"on_each_pair's_order": {"agree": 0, "disagree": 0, "too_close_to_tell": 1}, "mean_difference": 0.135, "mean_absolute_difference_as_percent_of_the_mean_size": 17.3}, "rev-vdW-DF2 against r²SCAN+rVV10": {"on_each_pair's_order": {"agree": 1, "disagree": 0}, "mean_difference": -0.03, "mean_absolute_difference_as_percent_of_the_mean_size": 3.8}, "RPBE against r²SCAN+rVV10": {"on_each_pair's_order": {"agree": 0, "disagree": 0, "too_close_to_tell": 1}, "mean_difference": 0.49, "mean_absolute_difference_as_percent_of_the_mean_size": 62.8}}}, {"quantity": "the adsorption energy, in eV"}, {"quantity": "the reaction energy, in eV", "methods_and_checks": ["Plane-wave PAW DFT on slabs in VASP 6.6.1, with no zero-point terms. A learned potential proposed the structures, r²SCAN+rVV10 converged them, and any other method is a single point on those. Where 17 saddles from the same search were set against experiments, mostly for small molecules on silicon and metals, r²SCAN+rVV10's energy from the gas was off by 0.38 eV on average (70% of their mean size), and too low in 16. Against seven measured activation energies of eliminations from silanes, halodisilanes and germanes in the gas, r²SCAN+rVV10 with zero-point terms was off by 0.18 eV on average (8%), and missed our mark on the changes between like reactions (0.28 eV off, or about 100% of their mean size). On those molecules ωB97M-V (7%) and CCSD(T) (5%) met our marks. The highest step of one atom's removal didn't predict the measured activation energies of eight whole etches of Si and SiO₂, and missed our mark. Three of those, all by halogens or their atoms, had a stage for which no path to a stable product was found, and the other five were off by 0.8 eV on average (about 80%). These checks, and any counts of repeated searches, are from calculations in our DFT code, another code. The quickest 26 of 28 steps that were searched afresh in both codes had the same sort of outcome, though in one a search found only a part of the path. Their r²SCAN+rVV10 barriers and other energies differed by a mean 0.018 eV (under 2%), and by at most 0.05 eV but for two reaction energies (0.13 and 0.28 eV), whose searches probably found different products. The other 2 weren't compared. RPBE has no dispersion term, so can put a state that dispersion binds, as it does a large adsorbed molecule, far too high. The methods' agreement is therefore also counted without it."], "agreement": {"margin": 0.03, "all methods but RPBE": {"on_each_pair's_order": {"agree": 1, "disagree": 0}}, "all methods": {"on_each_pair's_order": {"agree": 1, "disagree": 0}}, "HSE06-D3(BJ) against r²SCAN+rVV10": {"on_each_pair's_order": {"agree": 1, "disagree": 0}, "mean_difference": 0.14, "mean_absolute_difference_as_percent_of_the_mean_size": 16.4}, "rev-vdW-DF2 against r²SCAN+rVV10": {"on_each_pair's_order": {"agree": 1, "disagree": 0}, "mean_difference": 0.12, "mean_absolute_difference_as_percent_of_the_mean_size": 14.0}, "RPBE against r²SCAN+rVV10": {"on_each_pair's_order": {"agree": 1, "disagree": 0}, "mean_difference": 0.575, "mean_absolute_difference_as_percent_of_the_mean_size": 67.3}}}]}